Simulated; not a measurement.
{"material": "amorphous In₆₈Sn₁₄Ga₁₂Zn₆ oxide", "family": "amorphous oxide semiconductors", "design": {"base": "In", "second": "Ga", "second_percent": 12, "third": "Sn", "third_percent": 14, "fourth": "Zn", "fourth_percent": 6}, "nominal_atomic_percent": {"Ga": 4.72, "In": 26.77, "O": 60.63, "Sn": 5.51, "Zn": 2.36}, "method": "The learned potential PET-MAD-S 1.6 cooled 6 melts of about 100 atoms (starting temperature 3300 to 3600 K) at 73 to 240 K/ps, with its pressure corrected to DFT's, to 45% of their starting temperature, and then to 300 K in a few ps. r²SCAN+rVV10 then relaxed each glass's atoms and volume at 0 K. Springs kept the hot anions from pairing. So fast a quench leaves more disorder than a real glass has, and the composition may really crystallise or unmix. VASP then calculated the cells in r²SCAN+rVV10 at one k-point, without spin. A cell counts as relaxed if no force is over 0.15 eV/Å. A learned potential proposes how the ions follow a strain or a field, and directions in which it slides are pinned. That can leave one cell's modulus a fifth too high. The moduli are Voigt's averages, an upper bound. Neighbours are counted within 1.32 times the cation's usual distance to its three nearest anions, and their means are over the cations. The mean bond length averages each kind of bond's median. The formation energy is from the elements' crystals and molecules, whose runs had their own cutoff and k-meshes, with no correction. The electrons' responses are plain r²SCAN's. ε∞ is from our DFT code, by perturbation theory on a 3×3×3 mesh, with the cells as VASP had relaxed them. The ions' part of κ is VASP's, with Born charges from a finite field at one k-point. The spectrum is VASP's, of independent electrons on a 3×3×3 mesh, with the empty bands raised by HSE06's shift. Tauc's line is fitted where α is 30,000 to 200,000 per cm, and no gap is given where it ends well below the cells' lowest transitions. The index is at 633 nm, from our DFT code's ε∞, with that spectrum's dispersion.", "check_against_measurements": {"summary": "Against measurements on dense films and bulk glasses of oxides and oxynitrides, this method's mean error, and its root-mean-square error in a change, were: density 1% low and 5% (45 cases); Young's modulus 18% low and 21% (29 cases); index 1% high and 3% (34 cases); dielectric constant κ 3% low and 37% (76 cases); Tauc gap 13% low and 23% (31 cases, and 1 with no value). Over amorphous materials of all sorts, they were 1% high and 2% for 50 bond lengths, and 1% high and 13% for 53 coordination numbers. No formation energy or thermal conductivity was compared. Those cases had ε∞ from VASP's finite field at one k-point, so the index and κ with our DFT code's ε∞ haven't been compared with measurements.", "properties": {"density": {"bar": "met", "least_change_taken_as_resolved": "12%"}, "Young's modulus": {"bar": "missed, with an error in a change of 21% (23% among films), against a bar of 11% and 64% for predicting no change", "least_change_taken_as_resolved": "26%"}, "refractive index": {"bar": "missed, with an error in a change of 4.1% among films, against a bar of 3.5% and 19% for predicting no change", "least_change_taken_as_resolved": "7%"}, "dielectric constant κ": {"bar": "missed, with an error in a change of 37% (45% among films), against a bar of 15% and 90% for predicting no change", "least_change_taken_as_resolved": "57%"}, "mean bond length": {"bar": "missed, with an error in a change of 2.7% among films, against a bar of 2% and 22% for predicting no change", "least_change_taken_as_resolved": "4%"}, "mean coordination number": {"bar": "missed, with an error in a change of 13% (15% among films), against a bar of 10% and 69% for predicting no change", "least_change_taken_as_resolved": "17%"}}}, "density_g_per_cm3": {"mean": 6.604, "standard_error": 0.032, "cells": 6}, "youngs_modulus_gpa": {"mean": 110.801, "standard_error": 3.705, "cells": 6}, "refractive_index": {"mean": 2.164, "standard_error": 0.005, "cells": 4}, "static_dielectric_constant": {"mean": 15.074, "standard_error": 0.409, "cells": 4}, "mean_coordination": {"mean": 5.506, "standard_error": 0.037, "cells": 6}, "mean_bond_length_angstrom": {"mean": 2.112, "standard_error": 0.003, "cells": 6}, "formation_energy_ev_per_atom": {"mean": -1.794, "standard_error": 0.005, "cells": 6}, "reuss_lower_bound_on_youngs_modulus_gpa": 103.173, "neighbours": {"Ga": {"O": {"number": 4.586, "median_distance_angstrom": 1.894}}, "In": {"O": {"number": 5.696, "median_distance_angstrom": 2.161}}, "O": {"Ga": {"number": 0.364, "median_distance_angstrom": 1.894}, "In": {"number": 2.512, "median_distance_angstrom": 2.161}, "Sn": {"number": 0.515, "median_distance_angstrom": 2.055}, "Zn": {"number": 0.184, "median_distance_angstrom": 2.025}}, "Sn": {"O": {"number": 5.697, "median_distance_angstrom": 2.055}}, "Zn": {"O": {"number": 4.786, "median_distance_angstrom": 2.025}}}, "notes_on_the_results": {"remarks": ["1 of the 6 melts showed Bragg peaks at first, and ended amorphous only when cooled again, faster.", "HSE06's highest filled and lowest empty levels at Γ, which may be a defect's, lie 2.20, 2.12, 2.09, 2.30 eV apart in the cells. It puts the six levels on each side of the gap 1.11 eV further apart, on average, than r²SCAN does.", "No Tauc gap is given, since the fitted line ends below the cells' lowest transitions.", "The cells' own indices are 2.171, 2.159, 2.175, 2.151, and those cells' mean density is 6.607 g/cm³."]}, "run_times": ["r²SCAN response to a field in our DFT code, 4 runs (97 to 102 atoms): 30 to 40 s each on one H100."]}